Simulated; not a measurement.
{"series": "A molecule parts over two of the surface's atoms (the etchant: HX; the proton's relay: none; the surface: GaN(10-10), with one NH₂ on each top Ga and one H on each top N; the earlier steps: 1 × HX on one N; the atoms to which its halves are drawn: Ga and NH₂)", "what_changes": "the halogen X", "about": "These values are gathered from the members' own records, and the series may have further members that aren't given here. A pair of members is compared in the methods that have both. The methods disagree on it if two put it in opposite orders, each by more than any stated margin, and it's otherwise too close to tell if one is within that margin. Signs are counted likewise. A percentage is null where the mean size is within the margin. Agreement between methods doesn't show that they're right.", "quantities": [{"quantity": "the reaction energy, in eV", "methods_and_checks": ["Plane-wave PAW DFT on slabs in VASP 6.6.1, with no zero-point terms. A learned potential proposed the structures, r²SCAN+rVV10 converged them, and any other method is a single point on those. This sort of step hasn't been checked against measurements. Where 17 saddles from the same search were set against experiments, mostly for small molecules on silicon and metals, r²SCAN+rVV10's energy from the gas was off by 0.38 eV on average (70% of their mean size), and too low in 16. These checks, and any counts of repeated searches, are from calculations in our DFT code, another code. The quickest 26 of 28 steps that were searched afresh in both codes had the same sort of outcome, though in one a search found only a part of the path. Their r²SCAN+rVV10 barriers and other energies differed by a mean 0.018 eV (under 2%), and by at most 0.05 eV but for two reaction energies (0.13 and 0.28 eV), whose searches probably found different products. The other 2 weren't compared. RPBE has no dispersion term, so can put a state that dispersion binds, as it does a large adsorbed molecule, far too high. The methods' agreement is therefore also counted without it."], "members": [{"member": "F", "note": "Its own record lists a doubt. Its path starts after some of the surface's atoms have changed their bonds, whose barrier wasn't calculated. It's to the lowest product found. The path's own is -0.58 eV in r²SCAN+rVV10. ", "r²SCAN+rVV10": -1.13, "HSE06-D3(BJ)": -0.89, "rev-vdW-DF2": -1.1, "RPBE": -1.41}, {"member": "Cl", "note": "Its own record lists a doubt. The last earlier step costs about 1 eV or more in r²SCAN+rVV10, and the values here include the relief of any strain that it left.", "HSE06-D3(BJ)": -0.51, "rev-vdW-DF2": -0.52, "RPBE": -0.59}]}]}